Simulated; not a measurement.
{"series": "Substitutional Sn at the 90° Shockley partial (double period) in diamond-cubic elements", "what_changes": "the host", "about": "These values are gathered from the members' own records, and the series may have further members that aren't given here. A pair of members is compared in the methods that have both. The methods disagree on it if two put it in opposite orders, each by more than any stated margin, and it's otherwise too close to tell if one is within that margin. Signs are counted likewise. A percentage is null where the mean size is within the margin. Agreement between methods doesn't show that they're right.", "quantities": [{"quantity": "the binding energy at the best place found, with the Fermi level at mid-gap unless a note says otherwise, in eV (positive for attraction)", "methods_and_checks": ["Plane-wave PAW DFT, on periodic arrays of dislocations 1 to 4 nm apart. r²SCAN relaxed the structures, and the other methods are single points. This kind of calculation missed its small check against measurements. In Si, r²SCAN binds neutral O 44% and neutral B 90% more strongly than measured, and neutral Au 53% more weakly, though measurements average over sites. A weaker check of sites, mostly against images of nitride alloys, passed with 9 of 10: in eight cases in GaN, AlN and diamond (four from one experiment) r²SCAN puts the solute on the observed side of the core, as its size alone would, and in GaN it picks the dislocation that gathers more Al, but not the one that gathers more Mg. Binding energies in other hosts, and the charge levels, are unchecked."], "members": [{"member": "diamond", "note": "Its record lists doubts.", "r²SCAN": 5.01, "HSE06": 4.86, "dielectric-dependent r²SCAN hybrid": 5.0}, {"member": "Si", "r²SCAN": 0.5, "HSE06": 0.5, "dielectric-dependent r²SCAN hybrid": 0.51}, {"member": "Ge", "note": "Its record lists doubts.", "r²SCAN": 0.36, "HSE06": 0.36, "dielectric-dependent r²SCAN hybrid": 0.37}], "agreement": {"margin": 0.03, "all methods": {"on_each_member's_sign": {"agree": 3, "disagree": 0}, "on_each_pair's_order": {"agree": 3, "disagree": 0}}, "HSE06 against r²SCAN": {"on_each_member's_sign": {"agree": 3, "disagree": 0}, "on_each_pair's_order": {"agree": 3, "disagree": 0}, "mean_difference": -0.05, "mean_absolute_difference_as_percent_of_the_mean_size": 2.6, "mean_absolute_difference_in_changes_between_members_as_percent_of_their_mean_size": 3.2}, "dielectric-dependent r²SCAN hybrid against r²SCAN": {"on_each_member's_sign": {"agree": 3, "disagree": 0}, "on_each_pair's_order": {"agree": 3, "disagree": 0}, "mean_difference": 0.00333, "mean_absolute_difference_as_percent_of_the_mean_size": 0.5, "mean_absolute_difference_in_changes_between_members_as_percent_of_their_mean_size": 0.4}}}]}